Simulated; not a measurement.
{"formula": "Sr3Fe2SnO9", "space_group": "P-3m1", "property": "magnetocrystalline anisotropy and orbital moments", "method": {"name": "r²SCAN with spin–orbit coupling, by second variation with a local stand-in for r²SCAN's exchange–correlation kernel in the spins' response", "program": "dft", "known_error": "On 20 ferromagnetic metals in our tests, given their measured structures and orders, it had the measured easy direction for 15 and the anisotropy constant within a factor of two for 10, but another order can reverse its sign."}, "notes": ["The finest k-mesh has 2,304 points, with 107 empty bands and a smearing of 0.1 eV.", "An element's sites are numbered as they come in the structure.", "The remaining notes are on the crystal's structure and ground state.", "r²SCAN+U can choose the wrong magnetic order, or give one to a crystal that really has none."], "caution": "The crystal's structure or ground state is in some doubt; see the notes after the results.", "structure": {"cell": {"a": 5.551, "c": 6.795}, "sites": [["Sr", "1a", 0, 0, 0], ["Sr", "2d", "1/3", "2/3", 0.3262], ["Fe", "2d", "1/3", "2/3", 0.837], ["Sn", "1b", 0, 0, 0.5], ["O", "3e", 0.5, 0, 0], ["O", "6i", 0.1706, 0.8294, 0.6744]], "relaxed_in": "r²SCAN+U (U = 2.5 eV on Fe)", "starting_structure": "a calculated one from the Alexandria database"}, "values": {"anisotropy_constant_MJ_per_m3": null}, "ground_state": {"method": "r²SCAN+U", "program": "dft", "energy_above_hull_meV_per_atom": 38, "magnetic_order": "ferromagnetic"}, "notes_on_the_results": {"notes": ["None of the figures below is given as a value, since it is an oxide or a halide that comes out as a metal, which is often false and then spoils the anisotropy.", "Spin–orbit coupling is added to the collinear state by second variation. In r²SCAN the spin moments within atomic spheres are Fe 3.27, O1 0.07, O2 0.09 μB. This calculation leaves out the U, so its moments and gap differ from the ground state's. The net spin moment gives μ₀M = 0.51 T.", "The easy axis comes out as c. Spins at right angles to it, along a, cost 0.0030 meV per magnetic atom more, so K = 0.0053 MJ/m³, to within about 0.0008 from the k-points and their smearing.", "Orbital moments within atomic spheres, in second variation, with the spins along c and then along a, and positive where parallel to the atom's spin: Fe 0.006 and 0.006 μB.", "The remaining notes are on the crystal's structure and ground state.", "The Fe ions lie on a symmetry axis and, by a rough count from the net moment, may have their d level partly filled, and no run started from a Jahn–Teller distortion that alternates from ion to ion. So r²SCAN+U could have missed a gap that needs such a distortion, or an order of the orbitals or charges.", "The crystal comes out as a metal with its U, which suits insulators: a U favours moments, and an order of charges or orbitals that would open a gap can be missed."]}, "run_times": {"this_property": ["r²SCAN single point with force-theorem magnetic anisotropy, 2 runs (15 atoms, 288 k-points, spin-polarised): 34 s and 87 s (2,304-point k-mesh for the non-self-consistent bands) on 16 vCPUs (AMD EPYC).", "pymatgen, Ewald sums of magnetic dipoles: 2 s on 4 vCPUs (AMD EPYC).", "Together these used 32 vCPU-minutes."]}}